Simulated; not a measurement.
{"formula": "LiSrAlF6", "space_group": "P-31c", "property": "electric field gradients and quadrupole couplings", "method": {"name": "r²SCAN", "program": "dft", "known_error": "In our tests on 74 crystals, 83 quadrupole couplings of various elements lay typically 10% from the measured ones, and within 25% four times in five, though small ones can be far off."}, "notes": ["The gradients are for atoms at rest. Vzz is the tensor's principal value of largest size. A coupling is the size of eQVzz/h, for the isotope's tabulated quadrupole moment Q (Stone, IAEA, INDC(NDS)-0833, 2021).", "The remaining notes are on the crystal's structure and ground state.", "The gap of a halide in r²SCAN is typically 25 to 35% too narrow, by our tests."], "structure": {"cell": {"a": 5.06, "c": 10.293}, "sites": [["Li", "2c", "1/3", "2/3", 0.25], ["Sr", "2b", 0, 0, 0], ["Al", "2d", "2/3", "1/3", 0.25], ["F", "12i", 0.029, 0.3862, 0.6491]], "relaxed_in": "r²SCAN", "starting_structure": "a calculated one from the Materials Project"}, "values": {"sites": {"Li": {"Vzz_1e21_V_per_m2": 0.009, "asymmetry": 0.0, "isotope": "7Li", "quadrupole_coupling_size_MHz": 0.0083, "highest_NQR_line_MHz": 0.0042}, "Sr": {"Vzz_1e21_V_per_m2": -4.4, "asymmetry": 0.0, "isotope": "87Sr", "quadrupole_coupling_size_MHz": 32.5, "highest_NQR_line_MHz": 5.41}, "Al": {"Vzz_1e21_V_per_m2": 0.009, "asymmetry": 0.0, "Vzz_axis": "along c", "isotope": "27Al", "quadrupole_coupling_size_MHz": 0.03, "highest_NQR_line_MHz": 0.009}, "F": {"Vzz_1e21_V_per_m2": 5.76, "asymmetry": 0.27}}}, "ground_state": {"method": "r²SCAN", "program": "dft", "energy_above_hull_meV_per_atom": 0, "magnetic_order": "none"}, "notes_on_the_results": {"notes": ["By Löwdin's projections, Al's p orbital along the axis of Vzz holds 0.36 electrons, and the two across it 0.37 each on average. These counts move charge from anions to cations, so they compare only between sites with like neighbours, and to about 0.03 electron. In our tests an imbalance of under 0.2 electron followed the gradient poorly.", "The remaining notes are on the crystal's structure and ground state.", "The crystal's relaxation began in space group P2_1/c with 36 atoms in the primitive cell, and ended within 0.03 Å of the higher symmetry of space group P-31c."]}, "run_times": {"this_property": ["r²SCAN single point with electric field gradients (18 atoms, 256 k-points): 11 s on 4 vCPUs (AMD EPYC).", "r²SCAN single point (18 atoms, 256 k-points): 16 s on 4 vCPUs (AMD EPYC).", "Together these used 1.8 vCPU-minutes."]}}